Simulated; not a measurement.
{"formula": "ScTaSi2O8", "space_group": "I-4m2", "property": "relaxed structure and formation energy", "method": {"name": "r²SCAN", "program": "dft", "known_error": "On oxides and halides in our tests, it missed measured formation enthalpies by 0.07 eV per atom and volumes by 1% on average. Its competing phases and elements may have used any of our builds. Put on one zero, their energies agreed within 0.13 meV per atom in nine of ten, but about one magnetic run in fifty ended in another state."}, "notes": ["A learned potential took the relaxation's first steps, and DFT finished it. No distortion of lower symmetry was looked for, except any that an order of spins or orbitals brings, so the crystal may be unstable against one.", "The values with spin–orbit coupling rest on a further run, with no atom moved. All the others leave it out.", "The hull is built from a list of measured and predicted phases of these elements, in the same method. Most of those were relaxed by a learned potential and then loosely by DFT, which in a few left the potential's cell as it was.", "In our tests the cohesive energies of 22 transition metals missed by 0.4 eV per atom on average, and a compound carries its elements' errors in proportion.", "A label such as Si1 counts that element's sites, in the structure's order.", "Our list of phases has no other structure of this formula, so none was compared.", "In a wide-gap oxide of Ti, V, Nb, Ta, Mo or W, the gap in r²SCAN is typically 0 to 15% below the measured edge of absorption, by our tests."], "structure": {"cell": {"a": 6.485, "c": 5.909}, "sites": [["Sc", "2a", 0, 0, 0], ["Ta", "2c", 0, 0.5, 0.25], ["Si", "2b", 0, 0, 0.5], ["Si", "2d", 0, 0.5, 0.75], ["O", "8i", 0.1928, 0, 0.6751], ["O", "8i", 0.3187, 0, 0.0613]], "relaxed_in": "r²SCAN", "before_relaxation": {"source": "a calculated one from the Alexandria database", "space_group": "I-4m2", "cell": {"a": 6.549, "c": 5.959}, "sites": [["Sc", "2a", 0, 0, 0], ["Ta", "2c", 0, 0.5, 0.25], ["Si", "2b", 0, 0, 0.5], ["Si", "2d", 0, 0.5, 0.75], ["O", "8i", 0.1924, 0, 0.6759], ["O", "8i", 0.3189, 0, 0.0605]]}}, "values": {"formation_energy_eV_per_atom": -3.216, "energy_above_hull_meV_per_atom": 35, "cohesive_energy_eV_per_atom": 6.89, "band_gap_eV": 4.16, "gap_is_direct": false, "least_direct_gap_eV": 4.4, "density_g_per_cm3": 5.48, "volume_Å3_per_atom": 10.35, "magnetic_order": "none", "formation_energy_with_spin_orbit_eV_per_atom": -3.214, "band_gap_with_spin_orbit_eV": 4.15, "least_direct_gap_with_spin_orbit_eV": 4.37, "dimensions_of_bonding": 3, "is_polar": false, "nearest_neighbours_Å": {"Si–O": 1.62, "Ta–O": 2.04, "Sc–O": 2.1}, "neighbours": {"Sc": "8 O (4 at 2.10 and 4 at 2.29 Å)", "Ta": "8 O (4 at 2.04 and 4 at 2.18 Å) [distorted TaO₈ triangular dodecahedron]", "Si1": "4 O at 1.62 Å [SiO₄ tetrahedron, angles 101 to 114°]", "Si2": "4 O at 1.62 Å [SiO₄ tetrahedron, angles 93 to 118°]", "O1": "1 Si at 1.62 Å, 1 Ta at 2.04 Å (Si–O–Ta 153°) and 1 Sc at 2.29 Å", "O2": "1 Si at 1.62 Å, 1 Sc at 2.10 Å and 1 Ta at 2.18 Å"}, "shortest_distances_of_other_pairs_Å": {"Sc–Si": 2.95, "Ta–Si": 2.95, "Sc–Ta": 3.56, "Si–Si": 3.56}, "lowest_mixture_of_other_formulas": [{"formula": "SiO2", "space_group": "P3_221", "share_of_atoms": 0.5, "formation_energy_eV_per_atom": -3.021, "structure_is_from": "the Materials Project"}, {"formula": "ScTaO4", "space_group": "P2/c", "share_of_atoms": 0.5, "formation_energy_eV_per_atom": -3.481, "structure_is_from": "the Materials Project"}], "energy_above_that_mixture_meV_per_atom": 35}, "notes_on_the_results": {"notes": ["Through its 8 O, Sc shares edges with 4 Ta and 2 Si, and corners with 4 Si. Through its 8 O, Ta shares edges with 4 Sc and 2 Si, and corners with 4 Si. Through its 4 O, Si1 shares edges with 2 Sc, and corners with 4 Ta. Through its 4 O, Si2 shares edges with 2 Ta, and corners with 4 Sc.", "The formation energy is relative to hcp Sc (ferromagnetic in r²SCAN, unlike the real metal; the moments lower that metal by about 40 meV per Sc atom), bcc Ta, diamond Si and O₂ molecules.", "No moments survive from a start with parallel spins.", "The band gap is indirect, from Γ to the zone-boundary point k = (0.5, 0.5, 0). The least direct gap lies at Γ. Here k is in the reciprocal axes of the conventional cell."]}, "run_times": {"relaxation_and_ground_state": ["The learned potential PET-MAD, first guess at the structure, which DFT may not use (12 atoms): 11 s on 4 vCPUs (AMD EPYC).", "r²SCAN single point, 3 runs (12 atoms): from 4 s (45 k-points) to 10 s (72 k-points, spin-polarised) on 4 vCPUs (AMD EPYC), summing to 23 s.", "r²SCAN relaxation (12 atoms, 72 k-points, 5 steps): 9 s on 4 vCPUs (AMD EPYC).", "r²SCAN single point with band energies, 3 runs (12 atoms, 72 k-points): from 6 s (bands at 10 k-points) to 10 s (bands at 60 k-points) on 4 vCPUs (AMD EPYC), summing to 23 s.", "r²SCAN+SOC single point with band energies (12 atoms, 45 k-points, bands at 10 k-points): 10 s on 4 vCPUs (AMD EPYC).", "Together these used 5.1 vCPU-minutes."]}}